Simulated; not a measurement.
{"formula": "K2AgSb", "space_group": "Cmcm", "property": "point defect", "of": {"defect": "Ce on Ag's site"}, "method": {"name": "r²SCAN+rVV10 supercell at one k-point, searched from several starting structures in PBEsol, corrected for its size, and set against HSE06's band edges", "program": "VASP 6.6.1, with our DFT code for the band edges and the permittivity, and pydefect 0.10.1 for the correction", "known_error": "Levels of a 4f shell weren't checked against measurement, but in r²SCAN Eu's lay 1.1 and 2.9 eV nearer the valence band, in two crystals, than an empirical model of spectra puts them; formation energies were 0.5 eV off for Schottky and Frenkel pairs, nearly all in halides, and a like calculation of neutral oxygen vacancies was 0.8 eV off."}, "notes": ["Charges from +3 to −3 were calculated, in a supercell of 48 atoms whose images lie 10.4 Å apart. There, at one mean-value k-point, away from Γ, VASP relaxed 31 defect structures with PBEsol, and then, with r²SCAN+rVV10, the best at each charge that the defect held. A relaxation stops, often at its first step in the second functional, once it is predicted to gain under 4 meV more in the first or 8 meV in the second, and that gain is counted. One that runs out of steps may have up to 50 meV left. The size correction (after Kumagai and Oba) uses a static permittivity of 7.6 to 12.8 by axis.", "Each charge's spin was chosen at a k-point that splits degenerate levels, and in PBEsol unless another came close there, so a higher one may be the true one. Only the nearest neighbours are listed, so longer bonds may be left out.", "The remaining notes are on the crystal's structure and ground state.", "The gap in r²SCAN+rVV10 is typically 20 to 30% too narrow, by our tests."], "caution": "Some of these results are doubtful; see the notes after them.", "values": {"stable_charges": null, "transition_levels": null, "formation_energy_with_fermi_level_at_valence_band_top_eV": null, "formation_energy_with_fermi_level_in_mid_gap_eV": null}, "structure": {"cell": {"a": 10.384, "b": 8.283, "c": 6.199}, "sites": [["K", "8g", 0.1719, 0.3526, 0.25], ["Ag", "4a", 0, 0, 0], ["Sb", "4c", 0, 0.7338, 0.25]], "relaxed_in": "r²SCAN+rVV10", "starting_structure": "a measured one from the Crystallography Open Database"}, "ground_state": {"method": "r²SCAN+rVV10", "program": "our DFT code", "energy_above_hull_meV_per_atom": 0, "magnetic_order": "none"}, "notes_on_the_results": {"notes": ["The band edges are HSE06's, by our DFT code, 1.7 eV apart. Aligned by the mean electrostatic potential, HSE06's valence-band top lies 0.21 eV below r²SCAN+rVV10's, and its conduction-band bottom 0.11 eV above r²SCAN+rVV10's, whose gap is 1.38 eV with the supercell's settings. These values leave out spin–orbit coupling, which narrows the ground state's gap by 0.03 eV. Unless it is said below, a deep level stays put while those edges move, so its depth changes by that edge's shift.", "The defect's levels aren't settled, since at a charge of +3, −1 and −2 a run didn't finish or didn't settle.", "The study goes on without counting those runs of the defect, so none of the numbers below is settled. That leaves no calculated state at a charge of −2, though one there may be stable. It may lie far lower, so any formation energy below may be far too high, and any charge beyond those that were calculated is a guess. As the Fermi level rises through the gap, the defect's charge goes from +2 to +1, then 0. (+2/+1) lies 0.83 eV above the valence-band top and 0.87 eV below the conduction-band bottom. (+1/0) lies 0.93 eV above the valence-band top and 0.77 eV below the conduction-band bottom.", "At a charge of +2, with one unpaired electron and 93% of the atoms' spin on one Ce, it has 2 Sb at 3.03 to 3.06 Å, 2 Ag at 3.24 to 3.47 Å and 3 K at 3.32 to 3.64 Å, where Ag had 2 Sb at 2.70 Å, 2 Ag at 3.10 Å and 1 K at 3.76 Å, and lies 1.6 Å off the site, and 2 K atoms have moved 0.7 to 0.8 Å away from the defect's site. At a charge of +1, with two unpaired electrons and 89% of the atoms' spin on one Ce, it has 2 Sb at 3.03 Å and 2 Ag at 3.17 Å, where Ag had 2 Sb at 2.70 Å and 2 Ag at 3.10 Å. At a charge of 0, with three unpaired electrons and 81% of the atoms' spin on one Ce, it has 2 Sb at 3.06 Å and 2 Ag at 3.18 Å, where Ag had 2 Sb at 2.70 Å and 2 Ag at 3.10 Å.", "Formation energy, not settled: 2.64 eV with the Fermi level in mid-gap (0.96 eV at the valence-band top and 2.72 eV at the conduction-band bottom), under the conditions of growth that favour the defect most, with chemical potentials, counted from the elements at 0 K, of −1.36 eV for Ce and 0.00 eV for Ag, in equilibrium with elemental Ag, solid CeSb from the Materials Project and solid K₃Sb from the Materials Project.", "At a charge of +2 the defect can capture an electron from the conduction-band bottom, which frees 0.87 eV. Its luminescence isn't settled, since its levels aren't, so these numbers are only for information. The atoms then rearrange, by 23.8 amu^½ Å in mass-weighted distance, and give 0.22 eV to phonons, so the emission peaks at 0.65 eV. Of that relaxation, 0.05 eV is the correction for the cell's size, mostly for the ions' polarisation beyond it. The motion and its forces are only those within the cell. An atom moves by 1.5 Å or more, so that distance is too long if a like site lies nearer. By the forces that set off that motion, the phonons' mean energy is 13 meV, and so the Huang–Rhys factor is 17. That makes the band 0.13 eV wide at half its height in the cold, and 0.25 eV at 300 K. The two states' parabolas cross 0.48 eV up, which is the classical barrier to capture without light. Any error in HSE06's gap passes into these energies.", "At a charge of +3, −1 and −2 at least one starting structure didn't settle, or rearranged the whole cell, and is left out. Where Ce has a partly filled d or f shell, its levels are less sure, since r²SCAN misplaces such a shell. The spin isn't settled, since with one unpaired electron the charge of 0 lies only about 0.14 eV higher than with three. Spin–orbit coupling is left out, though it is strong in the f shell of Ce.", "The remaining notes are on the crystal's structure and ground state.", "The crystal's relaxation began in space group C222_1 with 8 atoms in the primitive cell, and ended within 0.03 Å of the higher symmetry of space group Cmcm."]}, "run_times": {"this_property": ["Our DFT code, r²SCAN single point, 2 runs (8 atoms): 9 s (36 k-points) and 12 s (144 k-points) on 4 vCPUs (AMD EPYC).", "Our DFT code, r²SCAN single point with band energies, 2 runs (8 atoms, 36 k-points): 9 s (bands at 32 k-points) and 15 s (bands at 67 k-points) on 4 vCPUs (AMD EPYC).", "Our DFT code, HSE06 single point with band energies (8 atoms, 64 k-points, bands at 2 k-points): 79 s on 16 vCPUs (AMD EPYC).", "Our DFT code, r²SCAN single point with band energies (8 atoms, 105 k-points, bands at 4 k-points): 13 s on 4 vCPUs (AMD EPYC).", "Our DFT code, r²SCAN DFPT Γ-point phonons, permittivity and Born charges with their ground state (8 atoms, 72 k-points, 252-point k-mesh for the density and further k-points of its own for the field's response): 79 s on 16 vCPUs (AMD EPYC).", "pydefect, finite-size charge corrections, 32 runs: 2 to 3 s each on 4 vCPUs (AMD EPYC), summing to 78 s.", "Its runs, timed or not, include those on the perfect crystal, and any on an element, but not those behind its hull of competing phases."]}}